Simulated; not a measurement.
{"step": "AlH3(N(CH3)3)* → AlH2(N(CH3)3)* + H*", "covered_by": "hfac*, 2 in the cell, or 1.3 a nm²", "abbreviations": {"hfac": "hexafluoroacetylacetonate, C5HO2F6"}, "face": "Ru(0001)", "about": "Part of a network of reactions for the thermal atomic layer deposition of Ru on itself. The slab was cut from the crystal at rev-vdW-DF2's lattice (a = 2.711, c = 4.276 Å), and is 6.4 Å thick, with its lowest 50% of atoms held. In rev-vdW-DF2's tests of this slab with Cl, CO and an adatom, a finer k-mesh than the energies' moved an energy of adsorption by up to 0.01 eV (0.5%), a wider cell (where the site was the same) by 0.01 eV (0.6%), and more held layers by 0.07 eV (3.3%), where the percentages are of those energies' mean size.", "method": "Plane-wave PAW DFT in our DFT code. rev-vdW-DF2 made the structures and vibrations, from starts that learned potentials proposed, and r²SCAN+rVV10, optB88-vdW and RPBE are single points on those structures. optB88-vdW is close kin to rev-vdW-DF2, so their agreement shows little. RPBE has no dispersion, so it binds large fragments too weakly, to the slab and to each other. A star marks what is adsorbed. Energies are electronic, with no zero-point energy unless they say so. PET-MAD ran with D3 dispersion. The slab is Ru100, with its lowest 50 atoms held, in a cell of 1.59 nm² by 25 Å, with a dipole correction. Its k-mesh is 2×2 shifted for structures and 3×3 shifted for energies, which are extrapolated from a Gaussian smearing of 0.2 eV. Each energy had a search for lower electronic states. rev-vdW-DF2's also tested for a magnet, and the other methods have spin only where it found one. In a bond or a structure the slab's atoms are marked (s) and the layer's (l), and z is from the slab's highest atom under the layer alone. Atoms count as bonded within 1.22 times the sum of their covalent radii plus 0.1 Å, and hollows of different stacking aren't told apart. Wavenumbers are with the slab held still, so by the reduced mass the stretch of a bond to one of its atoms is too low, by up to about half where that atom is much the lighter. The layer is held still too, so the stretch of a heavy atom's bond to one of its light atoms can be several times too low. The layer's copies are spectators, and whatever the equation names is added to them. Every structure has that same count, which stay whole on the slab but are arranged anew, and its energy is taken against the layer alone, as its own search arranged it, which needn't be the lowest way. What is added can squeeze the spectators into the rest of a small cell, which can cost more than on a wide face at this coverage. Only a metal atom that is added, bare or in a complex, may bond to spectators, and not if one of its ligands is their like. Any other bond to one counts as another species, and so as another step. Whether such a layer would form, or last at a process's temperature, isn't tested here. Each reactant and product is at its lowest found, in a cell of its own with the whole layer. But AlH3(N(CH3)3)* was sought by landing the free molecule, so a lower form may lie behind a barrier. A path may pass through such a form, and the values still count from the given one.", "the_layer_alone_in_rev-vdW-DF2": {"copies_by_their_bonds": {"C to 1 Ru (×2); C to 2 Ru; O to 2 Ru (×2)": 2}}, "search": "The learned potential PET-MAD began 18 scans and 40 guesses with the bonds half made, tried tops in 64 further arrangements of the spectators, and refined the lowest. DFT tried 3 of its lowest paths, and a lower one may exist. Moves between sites, of the spectators too, are taken to be faster than the step.", "known_errors": ["Against 15 barriers of small molecules on Ru, Rh, Ir and NiAl, derived from measurements (three are those of functionals that match molecular beams, one of them RPBE), the mean absolute error was 0.41 eV (46% of the mean size) in rev-vdW-DF2, 0.50 (55%) in r²SCAN+rVV10, 0.35 (39%) in optB88-vdW and 0.16 (18%) in RPBE. On average rev-vdW-DF2 put the 7 from the gas 0.56 eV (77%) too low, the 5 splittings on the surface 0.29 eV (31%) too low and the 3 recombinations 0.28 eV (22%) too high. In rev-vdW-DF2, 29 differences between them of over 0.2 eV (0.87 on average) were 58% off, and 86% had the right sign. So rev-vdW-DF2 missed our pass mark (0.2 eV and 25%, with differences under 50% off and 85% right in sign). RPBE met it. Trends between faces are barely tested. No measured case had a halogen, a precursor or a large ligand, or was on Mo or a silicide.", "In all 26 whole reactions that were checked against tabulated enthalpies (of metal halides, carbonyls and RuO₄), all four methods put the way from the gaseous precursor to the film too far uphill, by a mean 1.6 to 1.9 eV a molecule (47% to 57% of the mean size). Their spread doesn't show this error, and how it's shared among the steps is unknown.", "That check is of clean faces. Among spectators only two values were checked, water's binding among O on Ru and CO's barrier to burning among O on Rh (with 0.44 of a layer, against the measured 0.5), and the mean absolute error was 0.18 eV (20% of the mean size) in rev-vdW-DF2, 0.33 (37%) in r²SCAN+rVV10, 0.18 (21%) in optB88-vdW and 0.27 (30%) in RPBE. These are too few for a pass.", "A lower arrangement may exist. A fragment that is no step's reactant has seldom had such a start.", "Of 161 random states and tops on covered faces, a search twice as long from another seed found one lower by over 0.1 eV for 29 (18%), by 1.12 eV at most, and only a higher one for 25. It found one for 1 of the 2 that had none.", "In 14 random cases with no spin in the narrower cells, VASP's r²SCAN+rVV10 gave the saddles' heights over their two ends within 0.008 eV of this program's on average (1.0% of their mean size), and 0.04 eV at worst."], "outcome": "The top is a saddle that was converged on DFT's forces, with a negative curvature along its mode. DFT relaxations from its two sides gave the structures before and after it. Those could stop at 0.05 eV/Å, so either may be a shelf and no true minimum.", "top_above_the_reactants_eV": {"covered": {"rev-vdW-DF2": 0.08, "r²SCAN+rVV10": 0.1, "optB88-vdW": 0.1, "RPBE": 0.11, "range": "0.03 eV, of values near zero (0.02 eV without RPBE)"}}, "top_above_the_free_molecule_eV": {"covered": {"rev-vdW-DF2": -4.53, "r²SCAN+rVV10": -5.0, "optB88-vdW": -4.44, "RPBE": -3.3, "range": "1.70 eV, 39% of their mean size (0.56 eV without RPBE)", "signs": "agree"}, "clean": {"rev-vdW-DF2": -4.06, "r²SCAN+rVV10": -4.65, "optB88-vdW": -3.84, "RPBE": -2.91}}, "rise_of_the_top_from_the_clean_face_eV": {"rev-vdW-DF2": -0.47, "r²SCAN+rVV10": -0.35, "optB88-vdW": -0.59, "RPBE": -0.39, "range": "0.24 eV, 53% of their mean size (0.24 eV without RPBE)", "signs": "agree"}, "entrance": "PET-MAD pressed the molecule through the layer onto the slab and lifted it off in several ways, and DFT relaxed only the highest point of the lowest one or two, with the height of its centre held and springs that keep its bonds from stretching far, which can raise it. A point whose layer then moved by over 0.8 Å is passed over, so the easiest way in may be lower. It lay 5.6 Å from the slab, and at -0.16 eV against the free molecule in rev-vdW-DF2. So no clear barrier over the gas was seen, but the potential may hide one further in.", "rates": {"about": "By transition-state theory, at kT/h over the highest in free energy of the top and the two sides, with no tunnelling, diffusion or count of equivalent paths. Where two fragments meet, a constant is per site, and is to be multiplied by both coverages. The adsorbate's atoms vibrate harmonically on a rigid slab, with imaginary modes and those under 50 cm⁻¹ raised to that, which understates the entropy of what is loosely bound. They leave out the layer's own vibrations and the entropy of its arrangements. The products apart have no energy here, so no rise to them is counted.", "°C": [200, 300, 400], "forward": {"rev-vdW-DF2_zero_point_change_to_the_top_eV": -0.06, "rev-vdW-DF2_prefactor_over_the_top_at_300_°C_per_s": "1.5e+13", "log10_rate_constant_per_s": {"rev-vdW-DF2": [12.9, 13.0, 13.1], "r²SCAN+rVV10": [12.7, 12.9, 13.0], "optB88-vdW": [12.8, 12.9, 13.0], "RPBE": [12.6, 12.8, 12.9], "range": [0.3, 0.2, 0.2], "range_without_RPBE": [0.2, 0.1, 0.1]}}, "from_the_gas": {"about": "Of an ideal gas that is trapped at every collision, and then either leaves or takes this step, on 15 sites a nm². It assumes a free way to where the path begins, which may be a ready hole in the layer, so the real chance may be orders of magnitude lower.", "collisions_per_site_and_s_at_10_Pa": [8600.0, 7800.0, 7200.0], "log10_chance_per_collision_if_the_way_in_is_free": {"rev-vdW-DF2": [0.0, 0.0, 0.0], "r²SCAN+rVV10": [0.0, 0.0, 0.0], "optB88-vdW": [0.0, 0.0, 0.0], "RPBE": [0.0, 0.0, 0.0], "range": [0.0, 0.0, 0.0], "range_without_RPBE": [0.0, 0.0, 0.0]}}}, "in_rev-vdW-DF2": {"apart": {"AlH3(N(CH3)3)*": "Al to 3 Ru; H to 1 Ru (×3)", "H*": "H to 3 Ru"}, "along_the_path": {"before": {"eV_against_the_top_on_the_structures_mesh": -0.08, "parting_Al1–H15_Å": 1.88, "bonded": "Al to 3 Ru; H to 1 Ru (×3)"}, "top": {"eV_against_the_top_on_the_structures_mesh": 0.0, "parting_Al1–H15_Å": 2.46, "bonded": "Al to 3 Ru; H to 1 Ru (×3)"}, "after": {"eV_against_the_top_on_the_structures_mesh": -0.06, "parting_Al1–H15_Å": 3.12, "bonded": "Al to 3 Ru; H to 3 Ru; H to 1 Ru (×2)"}}, "at_the_top": {"bonds_to_the_slab_Å": {"Al1–Ru(s)": [2.42, 2.46, 2.49], "H15–Ru(s)": [1.68], "H16–Ru(s)": [1.73], "H17–Ru(s)": [1.71]}, "own_bonds_Å": {"Al1–N6": 1.97, "C2–N6": 1.5, "N6–C7": 1.5, "N6–C11": 1.49, "Al1–H16": 1.84, "Al1–H17": 1.86}, "bader_charge_e": 1.03, "bader_charges_e": {"Al1": 2.1, "C2": 0.26, "N6": -1.18, "C7": 0.26, "C11": 0.28}, "work_function_eV": {"the_layer_alone": 5.59, "with_it": 4.47}, "wavenumbers_cm-1": "380i 49 53 61 149 159 168 224 248 266 272 279 287 396 404 407 407 474 567 792 875 947 962 967 1032 1082 1084 1216 1218 1228 1395 1396 1427 1431 1432 1436 1454 1457 1462 1549 1630 1707 2941 2942 2945 3022 3023 3028 3042 3045 3048", "to_the_nearest_spectators_Å": ["H9–O(l) 2.94", "Al1–O(l) 3.79"], "structure_Å": "Al1 0.00 0.00 1.75; C2 -1.19 1.00 4.12; H3 -1.28 1.96 3.59; H4 -2.05 0.37 3.86; H5 -1.16 1.18 5.20; N6 0.08 0.32 3.70; C7 1.25 1.20 3.99; H8 2.18 0.69 3.67; H9 1.15 2.14 3.44; H10 1.30 1.40 5.07; C11 0.22 -0.98 4.41; H12 0.25 -0.80 5.50; H13 1.15 -1.47 4.10; H14 -0.64 -1.62 4.18; H15 -0.45 2.39 1.34; H16 -1.49 -1.07 1.64; H17 1.48 -1.12 1.64; Ru(s) -1.41 -0.92 -0.08; Ru(s) 1.39 -0.92 -0.06; Ru(s) -0.04 1.58 -0.07; O(l) 2.60 3.99 1.67; O(l) -3.77 0.39 1.64"}}, "notes": ["Some of the clean face's values are from a cell of another width."], "doubts": ["Some of these results are doubtful; see the notes after them."], "notes_on_the_results": {"doubts": ["On PET-MAD 8 of 56 starts of AlH3(N(CH3)3)* broke up, so it may split where it reaches the slab, as most of those starts put it in a ready hole in the layer. Its state is only the lowest that stayed whole."]}, "run_times": ["a search for a fragment's layers with the learned potential PET-MAD (212 atoms): 6,185 s on 16 vCPUs (AMD EPYC).", "anneals by molecular dynamics, and relaxations with a learned potential, and not DFT (128 atoms): 89 s on one shared H100.", "relaxations with a learned potential, and not DFT (128 atoms): 2 s on one shared H100.", "rev-vdW-DF2 relaxation of a slab in our DFT code, 4 runs (128 atoms): 179 to 399 s each on 16 vCPUs (AMD EPYC, Intel Xeon).", "a run of our DFT code that needed more memory, 2 runs (128 to 145 atoms): 363 to 2,031 s each on 16 vCPUs (AMD EPYC, Intel Xeon).", "rev-vdW-DF2 single point on a slab in our DFT code, with a search for lower electronic states, 2 runs (128 to 145 atoms): 447 to 552 s each on 32 vCPUs (AMD EPYC).", "a search for a fragment's poses with the learned potential PET-MAD (117 atoms): 1,954 s on 16 vCPUs (Intel Xeon).", "a search for a step's saddles with the learned potential PET-MAD, 2 runs (117 to 145 atoms): 1,187 to 1,789 s each on 16 vCPUs (AMD EPYC, Intel Xeon).", "a search for a fragment's poses among spectators with the learned potential PET-MAD (145 atoms): 2,451 s on 16 vCPUs (Intel Xeon).", "rev-vdW-DF2 search for a saddle and its ends in our DFT code, with the learned potential PET-MAD choosing the steps (145 atoms): 3,038 s on 16 vCPUs (Intel Xeon).", "rev-vdW-DF2 single point on a slab in our DFT code, with a search for lower electronic states, 2 runs (128 atoms): 69 to 893 s each on 16 vCPUs (AMD EPYC).", "r²SCAN+rVV10 single point on a slab in our DFT code, with a search for lower electronic states, 2 runs (128 to 145 atoms): 574 to 592 s each on 16 vCPUs (Intel Xeon).", "optB88-vdW single point on a slab in our DFT code, with a search for lower electronic states, 2 runs (128 to 145 atoms): 141 to 497 s each on 16 vCPUs (AMD EPYC, Intel Xeon).", "RPBE single point on a slab in our DFT code, with a search for lower electronic states, 2 runs (128 to 145 atoms): 119 to 356 s each on 16 vCPUs (AMD EPYC, Intel Xeon).", "rev-vdW-DF2 force constants of an adsorbate by finite differences in our DFT code, 3 runs (145 atoms): 1,358 to 2,089 s each on 16 vCPUs (Intel Xeon)."]}